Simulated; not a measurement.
{"formula": "Hf2Co5ZnB2", "space_group": "P4/mbm", "property": "magnetic ground state among collinear orders", "method": {"name": "r²SCAN", "program": "dft", "known_error": "On metals of V to Ni other than oxides and halides in our tests, it told rightly whether a magnet has a net moment or is an antiferromagnet in 82 of 96, made strong magnets' net moments 14% too large on average, and gave moments to 13 of 22 that have no magnetic order. Its competing phases and elements may have used any of our builds. Put on one zero, their energies agreed within 0.13 meV per atom in nine of ten, but about one magnetic run in fifty ended in another state."}, "notes": ["The moments are spins alone, and a site's is that within a sphere whose radius is about 0.4 of its atom's shortest bond.", "A label such as Co2 counts that element's sites, in the structure's order.", "The values with spin–orbit coupling rest on a further run, with no atom moved and the spins started along c. All the others leave it out.", "Plain r²SCAN's moments in the antiferromagnetic metals that we tested were about right where the measured ones are large, but 1 to 2 μB too high where those are about 2 μB or less. Plain r²SCAN also gives moments, small or large, to many metals that have no magnetic order."], "caution": "Some of these results are doubtful; see the notes after them.", "values": {"magnetic_order": "antiferromagnetic", "kind_of_order_is_decided_in_this_method": true, "net_moment_μB_per_formula_unit": 0.0, "site_moments_μB": {"Co2": [0.58, -0.58]}, "with_spin_orbit": {"sizes_of_spin_moments_μB": {"Co": {"from": 0.0, "to": 0.58}}}, "without_it_on_the_same_k_points": {"sizes_of_spin_moments_μB": {"Co": {"from": 0.0, "to": 0.59}}}, "list_of_orders": [{"order": "the ground state's order (spins opposed in all of the Co2–Co2 pairs at 2.52 Å, all at 2.85 Å and none at 4.03 Å)", "energy_meV_per_magnetic_atom": -4.0}, {"order": "no moments", "energy_meV_per_magnetic_atom": 0}]}, "structure": {"cell": {"a": 8.634, "c": 3.023}, "sites": [["Hf", "4g", 0.1772, 0.6772, 0], ["Co", "2c", 0, 0.5, 0.5], ["Co", "8j", 0.0684, 0.224, 0.5], ["Zn", "2a", 0, 0, 0], ["B", "4g", 0.3812, 0.8812, 0]], "relaxed_in": "r²SCAN", "starting_structure": "a calculated one from the Alexandria database"}, "ground_state": {"method": "r²SCAN", "program": "dft", "energy_above_hull_meV_per_atom": 0}, "notes_on_the_results": {"notes": ["By their coarse meshes of k-points, the list's energies can be several meV off.", "Spins are opposed in all of the Co2–Co2 pairs at 2.54 Å and in all at 2.86 Å. DFT often gives a metal weak moments that the real one lacks, so this one's may not be real.", "This is the lowest state found from 12 collinear starts. The list's distances and energies, per magnetic atom, are from rougher runs with fewer k-points, on the structure relaxed from parallel spins. With the two compared states relaxed and with the full k-points, this state lies 6.3 meV per magnetic atom below the state without moments. The atoms that count as magnetic here are 4/5 of the Co."]}}